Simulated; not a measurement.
{"formula": "BaAl2S4", "space_group": "P4/nbm", "property": "relaxed structure and formation energy", "method": {"name": "r²SCAN+rVV10", "program": "dft", "known_error": "On compounds with a large volume per atom in our tests, it missed measured formation enthalpies by 0.06 eV per atom and volumes by 1.7% on average. Its competing phases and elements may have used one too. Put on one zero, their energies agreed within 0.13 meV per atom in nine of ten, but about one magnetic run in fifty ended in another state."}, "notes": ["A learned potential took the relaxation's first steps, and DFT finished it. No distortion of lower symmetry was looked for, except any that an order of spins or orbitals brings, so the crystal may be unstable against one.", "The hull is built from a list of measured and predicted phases of these elements, in the same method. Most of those were relaxed by a learned potential and then loosely by DFT, which in a few left the potential's cell as it was.", "A label such as Al1 counts that element's sites, in the structure's order.", "The formation energy is relative to bcc Ba, fcc Al and orthorhombic S₈.", "The gap in r²SCAN+rVV10 is typically 20 to 30% too narrow, by our tests."], "values": {"formation_energy_eV_per_atom": -1.731, "energy_above_hull_meV_per_atom": 6, "cohesive_energy_eV_per_atom": 4.88, "band_gap_eV": 4.25, "gap_is_direct": true, "least_direct_gap_eV": 4.25, "density_g_per_cm3": 3.01, "volume_Å3_per_atom": 25.22, "magnetic_order": "none", "dimensions_of_bonding": 3, "is_polar": false, "nearest_neighbours_Å": {"Al–S": 2.26, "Ba–S": 3.27}, "neighbours": {"Ba": "8 S at 3.27 Å", "Al1": "4 S at 2.26 Å [AlS₄ tetrahedron, angles 99 to 115°]", "Al2": "4 S at 2.26 Å [AlS₄ tetrahedron, angles 98 to 115°]", "S": "2 Al at 2.26 Å (81° apart) and 2 Ba at 3.27 Å"}, "shortest_distances_of_other_pairs_Å": {"Al–Al": 2.95, "Ba–Al": 3.87}, "lowest_mixture_of_other_formulas": [{"formula": "BaAl4S7", "space_group": "Pmn2_1", "share_of_atoms": 0.571, "formation_energy_eV_per_atom": -1.537, "structure_is_from": "the Materials Project"}, {"formula": "Ba2Al2S5", "space_group": "C2/c", "share_of_atoms": 0.429, "formation_energy_eV_per_atom": -1.918, "structure_is_by_analogy": true}], "energy_above_that_mixture_meV_per_atom": -30}, "measured": ["Measured on BaAl2S4 (cubic, Pa-3): band gap 4.1 eV."], "structure": {"origin_choice": 2, "cell": {"a": 7.74, "c": 5.894}, "sites": [["Ba", "2a", 0.25, 0.25, 0], ["Al", "2c", 0.75, 0.25, 0], ["Al", "2d", 0.75, 0.25, 0.5], ["S", "8m", 0.0934, 0.9066, 0.2491]], "relaxed_in": "r²SCAN+rVV10", "before_relaxation": {"source": "a calculated one from the Open Quantum Materials Database", "space_group": "P4/nbm", "origin_choice": 2, "cell": {"a": 7.834, "c": 5.938}, "sites": [["Ba", "2a", 0.25, 0.25, 0], ["Al", "2c", 0.75, 0.25, 0], ["Al", "2d", 0.75, 0.25, 0.5], ["S", "8m", 0.0944, 0.9056, 0.2486]]}}, "notes_on_the_results": {"notes": ["Through its 8 S, Ba shares edges with 4 Ba and 4 Al, and corners with 8 Al. Through its 4 S, Al1 shares edges with 4 Ba and 2 Al. Through its 4 S, Al2 shares edges with 2 Al, and corners with 8 Ba.", "The crystal lies 6 meV per atom above another structure of this formula, one from OQMD in space group Fddd. That structure has a formation energy of −1.737 eV per atom and 25.1 Å³ per atom, and is listed with 56 atoms in its primitive cell. On its own mesh of k-points, that structure's gap is 4.0 eV in r²SCAN+rVV10.", "The relaxed crystal is itself among the listed phases, one built by analogy with a form of BaAl₂Te₄.", "No moments survive from a start with parallel spins.", "The band gap is direct, at Γ."]}, "run_times": {"relaxation_and_ground_state": ["The learned potential PET-MAD, first guess at the structure, which DFT may not use (14 atoms): 14 s on 4 vCPUs (Intel Xeon).", "r²SCAN+rVV10 single point, 2 runs (14 atoms): 11 s (24 k-points, spin-polarised) and 12 s (175 k-points) on 4 vCPUs (AMD EPYC).", "r²SCAN+rVV10 relaxation (14 atoms, 24 k-points, 6 steps): 16 s on 4 vCPUs (AMD EPYC).", "r²SCAN+rVV10 single point with band energies (14 atoms, 36 k-points, bands at 35 k-points): 6 s on 16 vCPUs (AMD EPYC).", "r²SCAN+rVV10 single point with band energies (14 atoms, 36 k-points, bands at 3 k-points): 9 s on 4 vCPUs (AMD EPYC).", "Together these used 5.7 vCPU-minutes."]}}